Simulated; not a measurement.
{"material": "amorphous Si₀.₈Zr₀.₂O₂ on monolayer WSe₂", "family": "amorphous insulators on monolayer channels", "design": {"channel": "WSe2", "host": "Si", "guest": "Zr", "share": 0.2, "nitrogen": 0}, "what": "one cell of amorphous Si₀.₈Zr₀.₂O₂", "formula": "Zr7O70Si28", "method": "Quenched from the melt with the learned potential PET-MAD, which also gave the vibrations, and relaxed with its cell in r²SCAN (our DFT code). The gap with vibrations is from one snapshot, so its difference from the gap at rest is noisy. A gap is at Γ. It passes over one filled level for every 20 anions, and up to as many empty ones that are spread over fewer than ten atoms. The optical permittivity is from r²SCAN in VASP.", "check_against_measurements": {"summary": "This method failed its check, against 20 barriers for holes by photoemission on MoS₂ and WS₂ of one or more layers. A change of insulator was 1.31 eV off (root mean square), where 0.5 was allowed and predicting no change gives 1.28. The values were 1.0 eV off, and the worst, one each of TiO₂ and ZnO, 2.5 eV. Three changes of channel on silica were 0.95 eV off, against 0.57. Six conduction edges by internal photoemission were from 0.4 eV too low to 1.4 eV too high. These figures are from before hydrogen was tethered to the anions in the melt. The channel's gap, which the barrier for electrons subtracts, is unchecked, as are the density, the permittivity and the bonds.", "properties": {}}, "caveats": ["By our own rule, a cell is partly crystallised if its cations' strongest Bragg peak is over half a perfect crystal's. Glassy ones have 0.15 to 0.4 of it, and some lie between.", "The hybrid's gaps of these glasses can miss those of real films by about 2 eV either way. Silica's is 9.9 eV against a measured 8.9 (Afanas'ev and Stesmans, 2000)."], "quench_ps": 13.8, "partly_crystallised": false, "density_g_cm3": 2.504, "optical_permittivity_zz": 2.303, "gap_ev": {"r2scan": 5.856, "hse06": 6.878, "dielectric_dependent_pbe0": 9.574, "dielectric_dependent_pbe0_with_vibrations": 9.134}, "cations": {"Si": {"anions_around": 4.0, "median_bond_angstrom": 1.626}, "Zr": {"anions_around": 5.571, "median_bond_angstrom": 2.037}}, "largest_force_left_ev_angstrom": 0.03, "structure_from_learned_potential": {"lattice_angstrom": [[11.835, 0.0, 0.0], [0.0, 11.835, 0.0], [0.0, 0.0, 11.835]], "sites_fractional": [["Si", 0.9449, 0.7312, 0.78], ["O", 0.0697, 0.3595, 0.6975], ["O", 0.4324, 0.1735, 0.8451], ["Si", 0.3236, 0.7962, 0.4282], ["O", 0.5185, 0.992, 0.4276], ["O", 0.2901, 0.3026, 0.9824], ["O", 0.0936, 0.7546, 0.5752], ["O", 0.9682, 0.2983, 0.8786], ["O", 0.3457, 0.0048, 0.231], ["O", 0.0484, 0.7883, 0.851], ["O", 0.0986, 0.9635, 0.9757], ["O", 0.3341, 0.7184, 0.5357], ["O", 0.7263, 0.2762, 0.1277], ["O", 0.3459, 0.1399, 0.4255], ["Zr", 0.2343, 0.1224, 0.3033], ["Si", 0.4051, 0.0351, 0.4914], ["Zr", 0.264, 0.9463, 0.0804], ["O", 0.9411, 0.3562, 0.5], ["Si", 0.9196, 0.8302, 0.3197], ["Si", 0.9768, 0.0472, 0.4264], ["O", 0.9083, 0.8159, 0.6762], ["Si", 0.9446, 0.3569, 0.7535], ["Si", 0.0968, 0.6246, 0.6227], ["O", 0.7338, 0.2853, 0.5271], ["O", 0.1693, 0.951, 0.7514], ["O", 0.6384, 0.5092, 0.574], ["O", 0.138, 0.021, 0.1815], ["Si", 0.3572, 0.7073, 0.1089], ["O", 0.4796, 0.3617, 0.523], ["O", 0.104, 0.208, 0.0401], ["O", 0.2651, 0.8504, 0.9233], ["O", 0.0343, 0.8031, 0.2488], ["Si", 0.7518, 0.03, 0.9466], ["Si", 0.7366, 0.7671, 0.932], ["O", 0.4428, 0.7798, 0.3541], ["Zr", 0.4459, 0.7931, 0.8945], ["O", 0.5872, 0.1217, 0.235], ["O", 0.3158, 0.0852, 0.0112], ["O", 0.4023, 0.6255, 0.2094], ["Si", 0.1972, 0.2998, 0.0849], ["Si", 0.1747, 0.2932, 0.6333], ["O", 0.9214, 0.4144, 0.1643], ["Si", 0.9228, 0.1767, 0.8289], ["Si", 0.1396, 0.0838, 0.7417], ["Si", 0.4927, 0.6548, 0.3095], ["Zr", 0.5124, 0.9738, 0.2638], ["O", 0.0688, 0.4084, 0.3279], ["Si", 0.528, 0.0917, 0.9102], ["O", 0.8518, 0.451, 0.7342], ["O", 0.4078, 0.8373, 0.103], ["Zr", 0.7113, 0.3838, 0.6563], ["Si", 0.143, 0.8838, 0.8704], ["Si", 0.3451, 0.651, 0.6529], ["Si", 0.8439, 0.2696, 0.4519], ["O", 0.8143, 0.3086, 0.3256], ["O", 0.8152, 0.7736, 0.257], ["O", 0.7797, 0.8996, 0.9297], ["O", 0.8622, 0.2389, 0.7206], ["O", 0.4289, 0.5475, 0.627], ["O", 0.2189, 0.6013, 0.6785], ["O", 0.8373, 0.704, 0.8601], ["O", 0.9209, 0.186, 0.1749], ["O", 0.2968, 0.3154, 0.687], ["O", 0.6288, 0.8758, 0.198], ["O", 0.2204, 0.7401, 0.1347], ["O", 0.0002, 0.6196, 0.721], ["O", 0.1524, 0.1559, 0.6267], ["O", 0.6179, 0.6665, 0.2557], ["Si", 0.5097, 0.4955, 0.5287], ["O", 0.6589, 0.0831, 0.8607], ["O", 0.7264, 0.0567, 0.0774], ["O", 0.0681, 0.5396, 0.5182], ["O", 0.1371, 0.42, 0.109], ["O", 0.0896, 0.1083, 0.3858], ["O", 0.8848, 0.1403, 0.4613], ["O", 0.2465, 0.2543, 0.2034], ["O", 0.0039, 0.9634, 0.5336], ["O", 0.4851, 0.9634, 0.9126], ["O", 0.6119, 0.7554, 0.8815], ["O", 0.5471, 0.1666, 0.0257], ["O", 0.7316, 0.7234, 0.0627], ["O", 0.1672, 0.3399, 0.5052], ["O", 0.9193, 0.9679, 0.3268], ["Si", 0.3118, 0.1837, 0.9171], ["Si", 0.0601, 0.4141, 0.4632], ["O", 0.219, 0.7459, 0.352], ["O", 0.315, 0.9272, 0.4701], ["O", 0.4902, 0.5621, 0.4086], ["O", 0.8695, 0.1038, 0.9323], ["Si", 0.1377, 0.7149, 0.2443], ["O", 0.0754, 0.5943, 0.2249], ["Si", 0.6972, 0.7596, 0.1906], ["Si", 0.0471, 0.4609, 0.204], ["Zr", 0.016, 0.0827, 0.0851], ["Si", 0.9805, 0.8312, 0.5599], ["O", 0.2113, 0.1559, 0.8316], ["O", 0.3888, 0.6595, 0.9876], ["O", 0.918, 0.7816, 0.4479], ["O", 0.5848, 0.3087, 0.7299], ["Si", 0.6469, 0.1624, 0.1209], ["O", 0.0089, 0.0866, 0.7786], ["O", 0.4344, 0.0865, 0.614], ["Zr", 0.4487, 0.2543, 0.6491], ["Si", 0.847, 0.2991, 0.1944], ["O", 0.3922, 0.7337, 0.7491]]}, "structure_after_r2scan": {"lattice_angstrom": [[11.732, -0.451, 0.166], [-0.451, 11.76, -0.433], [0.166, -0.433, 12.267]], "sites_fractional": [["Si", 0.9381, 0.7279, 0.769], ["O", 0.0515, 0.3663, 0.6981], ["O", 0.4636, 0.1754, 0.8678], ["Si", 0.3227, 0.7956, 0.4244], ["O", 0.5087, 0.9999, 0.4202], ["O", 0.3288, 0.3115, 0.0087], ["O", 0.0867, 0.7577, 0.5702], ["O", 0.9449, 0.327, 0.8845], ["O", 0.3447, 0.0127, 0.2294], ["O", 0.0487, 0.7888, 0.8325], ["O", 0.1005, 0.9461, 0.985], ["O", 0.3441, 0.7414, 0.5354], ["O", 0.7415, 0.2606, 0.1359], ["O", 0.3456, 0.1507, 0.4335], ["Zr", 0.2369, 0.1276, 0.3038], ["Si", 0.3951, 0.0388, 0.4847], ["Zr", 0.2668, 0.9509, 0.0791], ["O", 0.9249, 0.3698, 0.4947], ["Si", 0.9148, 0.8204, 0.3292], ["Si", 0.977, 0.0403, 0.4393], ["O", 0.9002, 0.8074, 0.6735], ["Si", 0.9238, 0.3444, 0.7523], ["Si", 0.0949, 0.6314, 0.6159], ["O", 0.7237, 0.2705, 0.5222], ["O", 0.1747, 0.9705, 0.7732], ["O", 0.6308, 0.5179, 0.5359], ["O", 0.1431, 0.0373, 0.1711], ["Si", 0.3482, 0.7095, 0.107], ["O", 0.4601, 0.3704, 0.4777], ["O", 0.1226, 0.2306, 0.0438], ["O", 0.2658, 0.8464, 0.9196], ["O", 0.0389, 0.804, 0.269], ["Si", 0.7565, 0.0255, 0.9526], ["Si", 0.7386, 0.7657, 0.9305], ["O", 0.4407, 0.7821, 0.3443], ["Zr", 0.4439, 0.7865, 0.892], ["O", 0.5918, 0.1121, 0.2427], ["O", 0.3104, 0.0884, 0.0054], ["O", 0.39, 0.626, 0.1953], ["Si", 0.226, 0.311, 0.1019], ["Si", 0.1502, 0.2943, 0.6345], ["O", 0.9405, 0.3907, 0.176], ["Si", 0.9329, 0.1889, 0.8548], ["Si", 0.1578, 0.1054, 0.7718], ["Si", 0.4838, 0.6558, 0.2903], ["Zr", 0.5084, 0.962, 0.2615], ["O", 0.082, 0.4015, 0.3335], ["Si", 0.5383, 0.0864, 0.9238], ["O", 0.8247, 0.4195, 0.7219], ["O", 0.408, 0.8415, 0.1108], ["Zr", 0.6871, 0.3984, 0.6235], ["Si", 0.1476, 0.8833, 0.8712], ["Si", 0.3487, 0.6641, 0.6384], ["Si", 0.8411, 0.258, 0.4539], ["O", 0.8222, 0.2731, 0.3277], ["O", 0.8162, 0.7594, 0.254], ["O", 0.7913, 0.8988, 0.9221], ["O", 0.8853, 0.2022, 0.7337], ["O", 0.4198, 0.5577, 0.5953], ["O", 0.2169, 0.6249, 0.6711], ["O", 0.8317, 0.6983, 0.8521], ["O", 0.9304, 0.1622, 0.1723], ["O", 0.2801, 0.3344, 0.6621], ["O", 0.6375, 0.8731, 0.2096], ["O", 0.2137, 0.741, 0.1426], ["O", 0.9891, 0.6155, 0.7046], ["O", 0.1322, 0.1577, 0.6574], ["O", 0.609, 0.661, 0.2326], ["Si", 0.499, 0.5048, 0.4958], ["O", 0.6684, 0.0759, 0.8732], ["O", 0.7191, 0.0385, 0.0789], ["O", 0.0835, 0.5362, 0.5148], ["O", 0.17, 0.4313, 0.1341], ["O", 0.0969, 0.0908, 0.3914], ["O", 0.8977, 0.1425, 0.4774], ["O", 0.2603, 0.2595, 0.2138], ["O", 0.9964, 0.9603, 0.5408], ["O", 0.4833, 0.9572, 0.922], ["O", 0.6095, 0.7498, 0.8906], ["O", 0.552, 0.1544, 0.0445], ["O", 0.7391, 0.733, 0.0575], ["O", 0.1359, 0.3151, 0.5065], ["O", 0.9068, 0.957, 0.3475], ["Si", 0.3416, 0.1951, 0.9298], ["Si", 0.0563, 0.4081, 0.4629], ["O", 0.2187, 0.7294, 0.3557], ["O", 0.3016, 0.929, 0.4541], ["O", 0.478, 0.5694, 0.3852], ["O", 0.8716, 0.1136, 0.9489], ["Si", 0.1341, 0.713, 0.2524], ["O", 0.0647, 0.5899, 0.2374], ["Si", 0.7008, 0.7583, 0.1851], ["Si", 0.0624, 0.4527, 0.2174], ["Zr", 0.035, 0.0914, 0.0652], ["Si", 0.9717, 0.8258, 0.559], ["O", 0.2573, 0.1875, 0.828], ["O", 0.3719, 0.6621, 0.9843], ["O", 0.9082, 0.7686, 0.4493], ["O", 0.5475, 0.3306, 0.6842], ["Si", 0.6517, 0.148, 0.1313], ["O", 0.0477, 0.1217, 0.8541], ["O", 0.4145, 0.0924, 0.6074], ["Zr", 0.4165, 0.2662, 0.5961], ["Si", 0.8613, 0.2741, 0.2016], ["O", 0.4075, 0.7356, 0.7406]]}, "run_times": ["r²SCAN and HSE06 on the channel in our DFT code, 2 runs (3 to 12 atoms): 24 to 45 s each on 16 vCPUs (AMD EPYC, Intel Xeon).", "melt, quench and vibrations of the glass with PET-MAD, 6 runs (105 atoms): 2,096 to 2,919 s each on 4 vCPUs (AMD EPYC).", "r²SCAN relaxation of the glass in our DFT code, 6 runs (105 atoms): 147 to 298 s each on 16 vCPUs (AMD EPYC, Intel Xeon).", "levels of the glass in our DFT code, once with HSE06 and twice with dielectric-dependent PBE0, 6 runs (105 atoms): 172 to 448 s each on 16 vCPUs (AMD EPYC, Intel Xeon).", "melt and quench of the film with PET-MAD, 16 runs (147 atoms): 1,331 to 2,833 s each on 4 vCPUs (AMD EPYC, Intel Xeon).", "relaxation of the sheet on the film with PET-MAD and D3, 16 runs (183 atoms): 484 to 774 s each on 4 vCPUs (AMD EPYC).", "r²SCAN+rVV10 relaxation of the stack in our DFT code, 16 runs (183 atoms): 76 to 252 s each on 16 vCPUs (AMD EPYC, Intel Xeon)."]}